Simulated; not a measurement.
{"formula": "SrInSn3", "space_group": "Pnma", "property": "orbital make-up of the electronic states", "method": {"name": "r²SCAN, with Löwdin's projections of the states", "program": "our DFT code", "known_error": "In our tests on 61 crystals, our DFT code and VASP agreed within 0.05 eV on a centre and 1 point on a share nine times in ten, but another choice of orbitals often changes a share by 10 to 60% of itself, and typically moves a centre by 0.1 eV, or by 0.3 for an early metal's d and 0.7 for a metal's p."}, "notes": ["Our DFT code projects the states on free atoms' orbitals, made orthogonal by Löwdin's method, and our own script averages over energy, so counts and shares are approximate.", "A shell's centre is the mean energy of the middle 80% of its filled states, over all its element's atoms, and its marks are the means around their 10% and 90% points. Its count includes its share of the bonds, so a formally empty shell has one too.", "Energies are from the Fermi level, and states are counted down to −17 eV. A shell may have gaps between its marks, so its centre is a mean and needn't be a level. Weight in a distant band can pull a mark far out, and the centre too.", "Densities of states are of both spins, and are converged to about 5%, except beside narrow peaks and in dips. Those at the Fermi level are averaged over about 0.1 eV, so beside a steep edge they take in its tail.", "The rest of the states lies in shells that aren't named, such as most elements' outer s, or in no orbital, as between the atoms. Most metals' empty p shells aren't projected on, so their neighbours' counts and shares take in part of that weight.", "The empty d shell of Sr is projected on for the shares, and not for the counts.", "The d shell of Sr is wide enough to take in part of the neighbours' states, so its weight at the Fermi level can be too high.", "These states are calculated without spin–orbit coupling, which would split In 5p and Sn 5p.", "The remaining notes are on the crystal's structure and ground state.", "r²SCAN puts grey tin, the reference for Sn, about 0.1 eV per atom too far below white tin, the metal (against the real difference in Mehl et al., arXiv:2010.07168). So a metal's formation energy can be about 0.1 eV too high for each Sn atom, as our fit to measured intermetallics also finds, with a wide scatter. That changes its energy above the hull only where elemental Sn is a competing phase."], "values": {"filled_shells": {"In 5s": {"electrons_per_atom": 1.3, "centre_eV": -5.14, "lower_mark_eV": -8.8, "upper_mark_eV": -1.3}, "In 5p": {"electrons_per_atom": 1.9, "centre_eV": -3.65, "lower_mark_eV": -8.8, "upper_mark_eV": -0.8}, "Sn 5s": {"electrons_per_atom": 1.6, "centre_eV": -7.08, "lower_mark_eV": -9.9, "upper_mark_eV": -2.3}, "Sn 5p": {"electrons_per_atom": 2.8, "centre_eV": -2.88, "lower_mark_eV": -7.3, "upper_mark_eV": -0.6}}, "states_at_the_fermi_level_per_eV_per_atom": 0.5, "mean_states_per_eV_per_atom_in_ranges_from_the_fermi_level": {"−1.5 to 0 eV": 0.43, "−0.3 to 0 eV": 0.47, "0 to 0.3 eV": 0.53, "0 to 1.5 eV": 0.53}, "shares_at_the_fermi_level_percent": {"Sn 5p": 52, "Sn 5s": 12, "Sr 4d": 12, "In 5p": 10, "In 5s": 6, "the rest": 7}, "states_at_the_fermi_level_per_eV_per_atom_of_its_element": {"Sr 4d": 0.3, "In 5s": 0.16, "In 5p": 0.24, "Sn 5s": 0.1, "Sn 5p": 0.44}}, "structure": {"cell": {"a": 6.847, "b": 12.976, "c": 6.825}, "sites": [["Sr", "4a", 0, 0, 0], ["In", "4c", 0.1788, 0.25, 0.1548], ["Sn", "4c", 0.3616, 0.25, 0.6648], ["Sn", "8d", -0.0161, 0.6125, 0.5037]], "relaxed_in": "r²SCAN", "starting_structure": "a calculated one from the Alexandria database"}, "ground_state": {"method": "r²SCAN", "program": "our DFT code", "energy_above_hull_meV_per_atom": 116, "magnetic_order": "none"}, "notes_on_the_results": {"notes": ["Within 1.5 eV of the Fermi level the density of states, per eV and atom and averaged over about 0.1 eV, is highest (0.58) at +0.60 eV. Within 1.5 eV of the Fermi level it is lowest (0.34) at −0.45 eV."]}, "run_times": {"this_property": ["Our DFT code, r²SCAN single point with density of states, 2 runs (20 atoms, 75 k-points, 500-point k-mesh for the density of states): 1.9 to 2.1 min each on 16 vCPUs (Intel Xeon).", "Of these, the runs added for the analysis of the shells (methods run: r²SCAN) used 31 vCPU-minutes.", "Of these, the runs added for the analysis of the Fermi level (methods run: r²SCAN) used 34 vCPU-minutes.", "A calculation may also rest on runs that weren't added for it."]}}